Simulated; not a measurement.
{"formula": "Ca2Cu4Zn3Ga", "space_group": "P-4m2", "property": "orbital make-up of the electronic states", "method": {"name": "r²SCAN, with Löwdin's projections of the states", "program": "our DFT code", "known_error": "In our tests on 61 crystals, our DFT code and VASP agreed within 0.05 eV on a centre and 1 point on a share nine times in ten, but another choice of orbitals often changes a share by 10 to 60% of itself, and typically moves a centre by 0.1 eV, or by 0.3 for an early metal's d and 0.7 for a metal's p."}, "notes": ["Our DFT code projects the states on free atoms' orbitals, made orthogonal by Löwdin's method, and our own script averages over energy, so counts and shares are approximate.", "A shell's centre is the mean energy of the middle 80% of its filled states, over all its element's atoms, and its marks are the means around their 10% and 90% points. Its count includes its share of the bonds, so a formally empty shell has one too.", "In our tests against measurement (in arXiv:1505.05245 and arXiv:2007.11150), r²SCAN put the d states of Zn and Cd 1.6 to 3.2 eV too high.", "Energies are from the Fermi level, and states are counted down to −12 eV, or −17 for Zn 3d, Ga 4s and Ga 4p. A shell may have gaps between its marks, so its centre is a mean and needn't be a level. Weight in a distant band can pull a mark far out, and the centre too.", "Densities of states are of both spins, and are converged to about 5%, except beside narrow peaks and in dips. Those at the Fermi level are averaged over about 0.1 eV, so beside a steep edge they take in its tail.", "The empty d shell of Ca is projected on for the shares, and not for the counts.", "The d shell of Ca is wide enough to take in part of the neighbours' states, so its weight at the Fermi level can be too high."], "caution": "Some of these results are doubtful; see the notes after them.", "values": {"filled_shells": {"Cu 3d": {"electrons_per_atom": 9.8, "centre_eV": -3.17, "lower_mark_eV": -3.9, "upper_mark_eV": -2.5}, "Zn 3d": {"electrons_per_atom": 10.0, "centre_eV": -7.44, "lower_mark_eV": -7.6, "upper_mark_eV": -7.3}, "Ga 4s": {"electrons_per_atom": 1.6, "centre_eV": -6.29, "lower_mark_eV": -8.8, "upper_mark_eV": -1.7}, "Ga 4p": {"electrons_per_atom": 3.2, "centre_eV": -2.67, "lower_mark_eV": -6.2, "upper_mark_eV": -0.3}}, "states_at_the_fermi_level_per_eV_per_atom": 0.42, "mean_states_per_eV_per_atom_in_ranges_from_the_fermi_level": {"−1.5 to 0 eV": 0.38, "−0.3 to 0 eV": 0.4, "0 to 0.3 eV": 0.45, "0 to 1.5 eV": 0.42}, "shares_at_the_fermi_level_percent": {"Ca 3d": 24, "Ga 4p": 18, "Cu 3d": 8, "Ga 4s": 1, "Zn 3d": 1, "the rest": 49}, "states_at_the_fermi_level_per_eV_per_atom_of_its_element": {"Ca 3d": 0.5, "Cu 3d": 0.087, "Zn 3d": 0.008, "Ga 4s": 0.04, "Ga 4p": 0.75}}, "structure": {"cell": {"a": 4.149, "c": 10.076}, "sites": [["Ca", "2g", 0, 0.5, 0.2483], ["Cu", "1a", 0, 0, 0], ["Cu", "1b", 0.5, 0.5, 0], ["Cu", "2g", 0, 0.5, 0.6328], ["Zn", "1c", 0.5, 0.5, 0.5], ["Zn", "2g", 0, 0.5, 0.8726], ["Ga", "1d", 0, 0, 0.5]], "relaxed_in": "r²SCAN", "starting_structure": "a calculated one from the Alexandria database"}, "ground_state": {"method": "r²SCAN", "program": "our DFT code", "energy_above_hull_meV_per_atom": 69, "magnetic_order": "none"}, "notes_on_the_results": {"notes": ["Within 1.5 eV of the Fermi level the density of states, per eV and atom and averaged over about 0.1 eV, is highest (0.49) at +0.35 eV. Within 1.5 eV of the Fermi level it is lowest (0.29) at the lower end of that range.", "The rest of the states lies in shells that aren't named, such as most elements' outer s, or in no orbital, as between the atoms. At the Fermi level it is so large that the named shells are a poor description. Most metals' empty p shells aren't projected on, so their neighbours' counts and shares take in part of that weight."]}, "run_times": {"this_property": ["Our DFT code, r²SCAN single point with density of states, 2 runs (10 atoms, 324 k-points, 1,792-point k-mesh for the density of states): 31 to 43 s each on 16 vCPUs.", "Of these, the runs added for the analysis of the shells (methods run: r²SCAN) used 8.3 vCPU-minutes.", "Of these, the runs added for the analysis of the Fermi level (methods run: r²SCAN) used 11 vCPU-minutes.", "A calculation may also rest on runs that weren't added for it."]}}